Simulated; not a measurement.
{"formula": "Ba7Cl2F12", "space_group": "P-6", "property": "band gap under pressure", "method": {"name": "r²SCAN, from cells of slightly less and more volume with the shape and atoms relaxed, at 0 K", "program": "dft", "known_error": "In our tests of r²SCAN on nine mostly stiff crystals without moments, the gap's dE/d ln V was on average 1.0 eV from the measured one and its dE/dP 7 meV per GPa, though a soft crystal's error per GPa can be many times that."}, "notes": ["The remaining notes are on the crystal's structure and ground state.", "The gap of a halide in r²SCAN is typically 25 to 35% too narrow, by our tests."], "structure": {"cell": {"a": 10.638, "c": 4.166}, "sites": [["Ba", "1a", 0, 0, 0], ["Ba", "3j", 0.409, 0.1095, 0], ["Ba", "3k", 0.1128, 0.7112, 0.5], ["Cl", "1c", "1/3", "2/3", 0], ["Cl", "1f", "2/3", "1/3", 0.5], ["F", "3j", 0.1217, 0.2767, 0], ["F", "3j", 0.4314, 0.3688, 0], ["F", "3k", 0.0494, 0.4358, 0.5], ["F", "3k", 0.2159, 0.1179, 0.5]], "relaxed_in": "r²SCAN", "starting_structure": "a calculated one from the Materials Project"}, "values": {"gap_slope_with_pressure_meV_per_GPa": 19.2, "gap_slope_with_log_volume_eV": -1.12, "least_direct_gap_slope_with_log_volume_eV": -1.12, "hydrostatic_bulk_modulus_GPa": 58.2}, "ground_state": {"method": "r²SCAN", "program": "dft", "energy_above_hull_meV_per_atom": 2, "band_gap_eV": 6.71, "magnetic_order": "none"}, "notes_on_the_results": {"notes": ["With 2% less and more volume (steps of 0.02 in ln V), and the shape and atoms relaxed, the pressure changes by +1.23 and −1.10 GPa, which is a bulk modulus of 58.2 GPa. Each 1% of volume changes a by 0.31% and c by 0.38%.", "The r²SCAN gap changes by +19 meV when squeezed and by −25 meV when stretched, so dE/d ln V is −1.12 eV and dE/dP is 19.2 meV per GPa.", "The gap stays direct, so the least direct gap has nearly the same slope."]}, "run_times": {"this_property": ["r²SCAN relaxation in a fixed cell, 5 runs (21 atoms, 144 k-points): from 15 s (2 steps) to 30 s (4 steps) on 16 vCPUs (AMD EPYC), summing to 1.9 min.", "r²SCAN single point with band energies, 3 runs (21 atoms, 54 k-points, bands at 34 k-points): 16 to 17 s each on 16 vCPUs (AMD EPYC), summing to 49 s.", "Together these used 43 vCPU-minutes."]}}